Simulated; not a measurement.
{"material": "amorphous Si₅₇Zr₂₂Mg₂₁ oxynitride with 5% N", "family": "silicate glasses and oxynitrides", "design": {"base": "Si", "second": "Mg", "second_percent": 21, "third": "Zr", "third_percent": 22, "fourth": null, "fourth_percent": 0, "nitrogen": 5}, "nominal_atomic_percent": {"Mg": 7.65, "N": 3.18, "O": 60.41, "Si": 20.75, "Zr": 8.01}, "method": "One cell of this glass, which learned potentials quenched from the melt and DFT then relaxed. One cell's values scatter about the glass's. Springs kept the hot anions from pairing. So fast a quench leaves more disorder than a real glass has, and the composition may really crystallise or unmix. VASP then calculated the cells in r²SCAN+rVV10 at one k-point, without spin. A cell counts as relaxed if no force is over 0.15 eV/Å. A learned potential proposes how the ions follow a strain or a field, and directions in which it slides are pinned. That can leave one cell's modulus a fifth too high. The moduli are Voigt's averages, an upper bound. Neighbours are counted within 1.32 times the cation's usual distance to its three nearest anions, and their means are over the cations. The mean bond length averages each kind of bond's median. The formation energy is from the elements' crystals and molecules, whose runs had their own cutoff and k-meshes, with no correction. The electrons' responses are plain r²SCAN's. The spectrum is of independent electrons on a finer mesh, with the empty bands raised by HSE06's shift. Tauc's line is fitted where α is 30,000 to 200,000 per cm, and no gap is given where it ends well below the cells' lowest transitions. The index is at 633 nm, from ε∞ in a finite field, with that spectrum's dispersion.", "check_against_measurements": {"summary": "Against measurements on dense films and bulk glasses of oxides and oxynitrides, this method's mean error, and its root-mean-square error in a change, were: density 1% low and 5% (45 cases); Young's modulus 18% low and 21% (29 cases); index 1% high and 3% (34 cases); dielectric constant κ 3% low and 37% (76 cases); Tauc gap 13% low and 23% (31 cases, and 1 with no value). Over amorphous materials of all sorts, they were 1% high and 2% for 50 bond lengths, and 1% high and 13% for 53 coordination numbers. No formation energy or thermal conductivity was compared.", "properties": {"density": {"bar": "met", "least_change_taken_as_resolved": "12%"}, "Young's modulus": {"bar": "missed, with an error in a change of 21% (23% among films), against a bar of 11% and 64% for predicting no change", "least_change_taken_as_resolved": "26%"}, "refractive index": {"bar": "missed, with an error in a change of 4.1% among films, against a bar of 3.5% and 19% for predicting no change", "least_change_taken_as_resolved": "7%"}, "dielectric constant κ": {"bar": "missed, with an error in a change of 37% (45% among films), against a bar of 15% and 90% for predicting no change", "least_change_taken_as_resolved": "57%"}, "Tauc gap": {"bar": "missed, with an error in a change of 23%, against a bar of 9% and 39% for predicting no change", "least_change_taken_as_resolved": "26%"}, "mean bond length": {"bar": "missed, with an error in a change of 2.7% among films, against a bar of 2% and 22% for predicting no change", "least_change_taken_as_resolved": "4%"}, "mean coordination number": {"bar": "missed, with an error in a change of 13% (15% among films), against a bar of 10% and 69% for predicting no change", "least_change_taken_as_resolved": "17%"}}}, "atoms_in_the_cell": {"Mg": 8, "N": 2, "O": 61, "Si": 20, "Zr": 8}, "density_g_per_cm3": 3.332, "youngs_modulus_gpa": 103.867, "mean_coordination": 4.667, "mean_bond_length_angstrom": 1.872, "formation_energy_ev_per_atom": -3.041, "static_dielectric_constant": 8.158, "refractive_index": 1.724, "tauc_gap_ev": 5.24, "bulk_modulus_gpa": 73.07, "shear_modulus_gpa": 41.116, "electronic_dielectric_constant": 2.913, "hse06_gap_between_levels_at_gamma_ev": 5.351, "failures": [], "structure_from_the_learned_potential": {"cubic_cell_side_angstrom": 10.784, "positions_angstrom": {"Mg": [[9.526, 1.767, 9.213], [8.539, 7.43, 6.147], [7.692, 7.858, 8.911], [3.164, 5.09, 8.021], [4.043, 3.11, 10.441], [7.503, 2.265, 0.908], [8.89, 9.984, 10.584], [1.07, 3.811, 3.968]], "N": [[1.683, 9.516, 6.902], [6.206, 6.607, 2.574]], "O": [[3.714, 0.601, 5.942], [6.488, 0.428, 5.952], [6.506, 4.073, 3.104], [4.45, 6.198, 10.719], [5.908, 2.534, 10.263], [7.937, 9.345, 1.67], [0.654, 10.362, 1.453], [7.113, 6.247, 10.151], [1.156, 1.033, 5.512], [5.028, 10.013, 8.136], [4.223, 8.36, 6.381], [6.898, 1.566, 2.737], [9.948, 0.924, 3.809], [3.008, 3.39, 3.973], [7.526, 9.796, 9.127], [5.252, 2.038, 7.639], [0.66, 7.756, 3.46], [9.997, 6.188, 5.209], [6.956, 8.637, 6.757], [10.589, 3.49, 8.97], [5.246, 9.645, 2.716], [7.585, 1.373, 8.481], [9.148, 1.054, 0.345], [3.145, 9.357, 1.361], [2.816, 9.349, 3.908], [6.236, 0.252, 0.586], [4.875, 5.236, 4.656], [8.675, 6.522, 7.891], [7.419, 5.771, 5.016], [5.621, 7.488, 8.558], [3.499, 0.902, 2.837], [3.644, 3.209, 1.469], [8.316, 4.041, 7.542], [0.595, 4.079, 0.66], [0.133, 5.957, 9.736], [1.232, 1.844, 10.33], [10.518, 3.199, 5.194], [10.132, 10.645, 8.568], [9.292, 7.999, 10.489], [0.008, 5.195, 2.943], [9.363, 3.133, 2.021], [9.384, 1.152, 6.404], [5.944, 8.408, 0.597], [3.362, 4.005, 6.457], [1.121, 7.98, 0.349], [1.926, 10.128, 9.93], [1.301, 2.345, 2.604], [8.152, 3.502, 10.03], [3.794, 1.153, 9.95], [0.265, 8.199, 8.592], [2.167, 7.239, 5.428], [2.075, 1.155, 7.942], [3.084, 6.934, 2.917], [7.811, 2.932, 4.982], [5.257, 4.865, 8.677], [9.587, 9.124, 6.607], [9.107, 5.524, 0.859], [8.98, 7.173, 2.986], [2.693, 6.945, 7.975], [2.508, 3.972, 9.492], [5.255, 2.561, 4.977]], "Si": [[6.376, 9.736, 1.488], [2.211, 7.818, 3.937], [0.059, 9.464, 7.645], [6.718, 2.64, 3.846], [10.402, 1.523, 5.241], [1.069, 3.488, 9.997], [3.668, 10.107, 2.763], [5.571, 6.199, 9.558], [5.167, 1.278, 6.211], [2.938, 2.412, 2.588], [2.285, 0.862, 9.511], [6.282, 5.513, 3.855], [2.653, 8.001, 6.802], [1.67, 9.476, 0.597], [10.305, 6.643, 3.679], [0.037, 7.515, 10.007], [10.105, 4.479, 1.566], [5.434, 8.646, 7.383], [4.102, 3.894, 5.098], [2.207, 0.34, 6.538]], "Zr": [[7.859, 7.199, 1.35], [8.857, 4.405, 5.707], [6.691, 3.284, 8.574], [10.432, 1.271, 1.947], [4.551, 7.242, 1.614], [5.807, 0.519, 9.436], [9.146, 5.131, 9.291], [8.079, 10.572, 7.156]]}}, "structure_relaxed_by_dft": {"cubic_cell_side_angstrom": 10.746, "positions_angstrom": {"Mg": [[9.469, 1.772, 9.175], [8.502, 7.432, 6.065], [7.689, 7.806, 8.822], [3.151, 5.073, 7.998], [4.03, 3.096, 10.405], [7.464, 2.246, 0.916], [8.894, 9.949, 10.477], [1.071, 3.819, 3.984]], "N": [[1.678, 9.494, 6.87], [6.175, 6.585, 2.538]], "O": [[3.701, 0.601, 5.89], [6.476, 0.443, 5.916], [6.502, 4.054, 3.094], [4.434, 6.165, 10.659], [5.885, 2.533, 10.238], [7.936, 9.312, 1.663], [0.67, 10.329, 1.48], [7.095, 6.218, 10.077], [1.15, 1.066, 5.492], [4.999, 9.989, 8.074], [4.205, 8.327, 6.317], [6.914, 1.536, 2.769], [9.856, 0.927, 3.856], [3.0, 3.38, 3.956], [7.478, 9.733, 9.086], [5.215, 2.031, 7.616], [0.656, 7.757, 3.425], [9.985, 6.203, 5.191], [6.938, 8.606, 6.708], [10.555, 3.463, 8.931], [5.243, 9.622, 2.738], [7.538, 1.347, 8.469], [9.114, 1.038, 0.35], [3.148, 9.313, 1.366], [2.804, 9.316, 3.911], [6.213, 0.268, 0.608], [4.87, 5.223, 4.651], [8.65, 6.443, 7.783], [7.405, 5.787, 4.985], [5.604, 7.468, 8.503], [3.478, 0.906, 2.815], [3.604, 3.22, 1.455], [8.293, 3.968, 7.559], [0.588, 4.06, 0.658], [0.153, 5.902, 9.677], [1.241, 1.832, 10.308], [10.474, 3.226, 5.208], [10.087, 10.569, 8.593], [9.258, 7.95, 10.394], [0.012, 5.187, 2.931], [9.316, 3.121, 2.037], [9.375, 1.185, 6.474], [5.921, 8.391, 0.607], [3.33, 3.989, 6.434], [1.11, 7.939, 0.346], [1.923, 10.073, 9.896], [1.262, 2.338, 2.615], [8.134, 3.466, 10.017], [3.791, 1.133, 9.935], [0.28, 8.134, 8.523], [2.131, 7.196, 5.419], [2.08, 1.156, 7.916], [3.078, 6.884, 2.926], [7.794, 2.973, 5.013], [5.234, 4.848, 8.605], [9.55, 9.109, 6.574], [9.074, 5.506, 0.847], [8.931, 7.146, 2.97], [2.712, 6.935, 7.966], [2.508, 3.956, 9.458], [5.243, 2.56, 4.963]], "Si": [[6.373, 9.715, 1.51], [2.199, 7.786, 3.93], [0.063, 9.428, 7.619], [6.729, 2.636, 3.861], [10.35, 1.553, 5.267], [1.069, 3.472, 9.962], [3.665, 10.075, 2.772], [5.55, 6.177, 9.493], [5.143, 1.28, 6.181], [2.899, 2.411, 2.572], [2.282, 0.85, 9.482], [6.266, 5.505, 3.828], [2.639, 7.976, 6.779], [1.666, 9.433, 0.608], [10.269, 6.638, 3.651], [0.053, 7.462, 9.943], [10.066, 4.46, 1.568], [5.412, 8.617, 7.328], [4.087, 3.884, 5.08], [2.2, 0.352, 6.503]], "Zr": [[7.828, 7.176, 1.323], [8.84, 4.456, 5.752], [6.651, 3.26, 8.543], [10.35, 1.245, 1.982], [4.505, 7.217, 1.585], [5.782, 0.494, 9.418], [9.11, 5.092, 9.263], [8.038, 10.539, 7.125]]}}, "run_times": ["melt and quench on the learned potential PET-MAD-S 1.6 (with VASP's single points, to correct its pressure), 6 runs (97 to 104 atoms): 5,124 to 6,681 s each on 4 vCPUs (AMD EPYC, Intel Xeon).", "r²SCAN+rVV10 relaxation in VASP, 6 runs (97 to 104 atoms): 187 to 1,263 s each on 16 vCPUs (AMD EPYC, Intel Xeon).", "r²SCAN response to a field in VASP, 4 runs (97 to 101 atoms): 1,317 to 1,796 s each on 16 vCPUs (AMD EPYC).", "r²SCAN+rVV10 force constants in VASP, 4 runs (97 to 101 atoms): 469 to 1,037 s each on 16 vCPUs (AMD EPYC, Intel Xeon).", "r²SCAN+rVV10 elastic constants in VASP, 6 runs (97 to 104 atoms): 626 to 1,644 s each on 16 vCPUs (AMD EPYC, Intel Xeon).", "HSE06 levels in VASP, 4 runs (97 to 101 atoms): 158 to 288 s each on 16 vCPUs (AMD EPYC).", "r²SCAN optical spectrum in VASP, 4 runs (97 to 101 atoms): 516 to 849 s each on 16 vCPUs (AMD EPYC, Intel Xeon)."]}